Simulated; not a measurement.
{"material": "amorphous Hf₀.₇Ca₀.₃O₁.₇ on 4H-SiC", "family": "amorphous insulators on GaN and silicon carbide", "design": {"channel": "4H-SiC", "host": "Hf", "guest": "Ca", "share": 0.3, "nitrogen": 0}, "what": "one periodic stack of amorphous Hf₀.₇Ca₀.₃O₁.₇ and 4H-SiC(0001), with two interfaces", "formula": "Ca11Hf25C120H24O73Si120", "method": "Quenched from the melt with the learned potential PET-MAD, and partly relaxed in r²SCAN with the channel's inner planes held. The barriers use this stack's line-up, HSE06 edges for the channel, and dielectric-dependent PBE0 edges for the vibrating glass. The channel is two mirrored halves, whose backs are capped with hydrogen and face each other across a gap.", "check_against_measurements": {"summary": "Barriers for holes were compared with 18 photoemission values from three groups, mostly of simple oxides on GaN. A change of insulator within one group's values was 0.63 eV off, against 1.03 eV for predicting no change, but among the metal oxides alone it was hardly better than predicting no change. Barriers for electrons failed the same check (1.6 eV off, no better than no change), and oxynitrides, the interface's own dipole and the other properties are unchecked.", "properties": {"barrier for holes": {"bar": "missed, with an error in a change of 0.63 eV, where 0.5 was allowed and predicting no change gives 1.03", "least_change_taken_as_resolved": "0.65 eV"}}, "failed": {"barrier for electrons": "an error in a change of 1.63 eV, against a bar of 0.50 and 1.60 for predicting no change"}}, "known_limit": "Against 12 measured cases on GaN and SiC, ten of this method's conduction edges were within about 0.8 eV, as often high as low. MgO's was about 3 eV too low, and that of an oxide of Al and Ti 1.5 eV too high. So a change in the barrier for electrons between insulators was no better than predicting none.", "caveats": ["By our own rule, a cell is partly crystallised if its cations' strongest Bragg peak is over half a perfect crystal's. Glassy ones have 0.15 to 0.4 of it, and some lie between.", "The hybrid's gaps of these glasses can miss those of real films by about 2 eV either way. Silica's is 9.9 eV against a measured 8.9 (Afanas'ev and Stesmans, 2000), and MgO's barriers on GaN are 2.3 eV for holes and 0.1 for electrons, against a measured 1.2 and 2.8 (Supardan and colleagues, 2019)."], "against_photoemission": "This very pair wasn't compared. In the check's HfO₂ on 4H-SiC, the insulator's conduction edge over the channel's valence edge is 0.23 eV above one group's measured value, and the barrier for holes is 0.57 eV above one group's measured value. This design may miss by another amount.", "quench_ps": 14.1, "partly_crystallised": false, "strongest_bragg_peak_of_the_cations": 0.401, "barriers_ev": {"electrons": 0.882, "holes": 2.296}, "r2scan_gap_at_one_k_point_ev": 2.276, "largest_force_left_ev_angstrom": 0.263, "structure_from_learned_potential": {"lattice_angstrom": [[9.228, 5.328, 0.0], [-9.228, 5.328, 0.0], [0.0, 0.0, 44.219]], "sites_fractional": [["Si", 0.001, 0.5032, 0.6222], ["Si", 0.1708, 0.8357, 0.6208], ["Si", 0.0045, 0.006, 0.6193], ["Si", 0.1645, 0.3377, 0.6198], ["Si", 0.3375, 0.6722, 0.6215], ["Si", 0.3349, 0.1756, 0.6196], ["Si", 0.4966, 0.5029, 0.6188], ["Si", 0.6722, 0.8403, 0.6208], ["Si", 0.5019, 0.0029, 0.6196], ["Si", 0.6658, 0.342, 0.6192], ["Si", 0.8369, 0.6723, 0.62], ["Si", 0.831, 0.1719, 0.6219], ["C", 0.1689, 0.6692, 0.6068], ["C", 0.3345, 0.0052, 0.6065], ["C", 0.1682, 0.1725, 0.6053], ["C", 0.3318, 0.5041, 0.6058], ["C", 0.5033, 0.8367, 0.6059], ["C", 0.499, 0.3382, 0.6047], ["C", 0.6677, 0.6699, 0.6063], ["C", 0.8369, 0.0068, 0.6062], ["C", 0.666, 0.1723, 0.6062], ["C", 0.8362, 0.5054, 0.606], ["C", 0.0039, 0.8375, 0.6061], ["C", 0.9983, 0.3364, 0.6064], ["Si", 0.1669, 0.6668, 0.5636], ["Si", 0.3334, 0.0008, 0.5632], ["Si", 0.1667, 0.1677, 0.5627], ["Si", 0.3327, 0.5009, 0.563], ["Si", 0.5006, 0.8337, 0.5632], ["Si", 0.4996, 0.3339, 0.5624], ["Si", 0.6669, 0.6672, 0.5632], ["Si", 0.8338, 0.0015, 0.5633], ["Si", 0.6668, 0.1676, 0.5632], ["Si", 0.8342, 0.501, 0.5632], ["Si", 0.0006, 0.8336, 0.563], ["Si", 0.9993, 0.3338, 0.5635], ["C", 0.1667, 0.5, 0.5487], ["C", 0.3333, 0.8333, 0.5487], ["C", 0.1667, 1.0, 0.5487], ["C", 0.3333, 0.3333, 0.5487], ["C", 0.5, 0.6667, 0.5487], ["C", 0.5, 0.1667, 0.5487], ["C", 0.6667, 0.5, 0.5487], ["C", 0.8333, 0.8333, 0.5487], ["C", 0.6667, 1.0, 0.5487], ["C", 0.8333, 0.3333, 0.5487], ["C", 0.0, 0.6667, 0.5487], ["C", 0.0, 0.1667, 0.5487], ["Si", 0.1667, 0.5, 0.5059], ["Si", 0.3333, 0.8333, 0.5059], ["Si", 0.1667, 1.0, 0.5059], ["Si", 0.3333, 0.3333, 0.5059], ["Si", 0.5, 0.6667, 0.5059], ["Si", 0.5, 0.1667, 0.5059], ["Si", 0.6667, 0.5, 0.5059], ["Si", 0.8333, 0.8333, 0.5059], ["Si", 0.6667, 1.0, 0.5059], ["Si", 0.8333, 0.3333, 0.5059], ["Si", 0.0, 0.6667, 0.5059], ["Si", 0.0, 0.1667, 0.5059], ["C", 0.1667, 0.6667, 0.4916], ["C", 0.3333, 0.0, 0.4916], ["C", 0.1667, 0.1667, 0.4916], ["C", 0.3333, 0.5, 0.4916], ["C", 0.5, 0.8333, 0.4916], ["C", 0.5, 0.3333, 0.4916], ["C", 0.6667, 0.6667, 0.4916], ["C", 0.8333, 0.0, 0.4916], ["C", 0.6667, 0.1667, 0.4916], ["C", 0.8333, 0.5, 0.4916], ["C", 0.0, 0.8333, 0.4916], ["C", 0.0, 0.3333, 0.4916], ["Si", 0.1667, 0.6667, 0.4489], ["Si", 0.3333, 0.0, 0.4489], ["Si", 0.1667, 0.1667, 0.4489], ["Si", 0.3333, 0.5, 0.4489], ["Si", 0.5, 0.8333, 0.4489], ["Si", 0.5, 0.3333, 0.4489], ["Si", 0.6667, 0.6667, 0.4489], ["Si", 0.8333, 0.0, 0.4489], ["Si", 0.6667, 0.1667, 0.4489], ["Si", 0.8333, 0.5, 0.4489], ["Si", 0.0, 0.8333, 0.4489], ["Si", 0.0, 0.3333, 0.4489], ["C", 1.0, 0.5, 0.4348], ["C", 0.1667, 0.8333, 0.4348], ["C", 0.0, 0.0, 0.4348], ["C", 0.1667, 0.3333, 0.4348], ["C", 0.3333, 0.6667, 0.4348], ["C", 0.3333, 0.1667, 0.4348], ["C", 0.5, 0.5, 0.4348], ["C", 0.6667, 0.8333, 0.4348], ["C", 0.5, 1.0, 0.4348], ["C", 0.6667, 0.3333, 0.4348], ["C", 0.8333, 0.6667, 0.4348], ["C", 0.8333, 0.1667, 0.4348], ["Si", 1.0, 0.5, 0.392], ["Si", 0.1667, 0.8333, 0.392], ["Si", 0.0, 0.0, 0.392], ["Si", 0.1667, 0.3333, 0.392], ["Si", 0.3333, 0.6667, 0.392], ["Si", 0.3333, 0.1667, 0.392], ["Si", 0.5, 0.5, 0.392], ["Si", 0.6667, 0.8333, 0.392], ["Si", 0.5, 1.0, 0.392], ["Si", 0.6667, 0.3333, 0.392], ["Si", 0.8333, 0.6667, 0.392], ["Si", 0.8333, 0.1667, 0.392], ["C", 0.1667, 0.6667, 0.3777], ["C", 0.3333, 0.0, 0.3777], ["C", 0.1667, 0.1667, 0.3777], ["C", 0.3333, 0.5, 0.3777], ["C", 0.5, 0.8333, 0.3777], ["C", 0.5, 0.3333, 0.3777], ["C", 0.6667, 0.6667, 0.3777], ["C", 0.8333, 0.0, 0.3777], ["C", 0.6667, 0.1667, 0.3777], ["C", 0.8333, 0.5, 0.3777], ["C", 0.0, 0.8333, 0.3777], ["C", 0.0, 0.3333, 0.3777], ["H", 0.1667, 0.6667, 0.3535], ["H", 0.3333, 0.0, 0.3535], ["H", 0.1667, 0.1667, 0.3535], ["H", 0.3333, 0.5, 0.3535], ["H", 0.5, 0.8333, 0.3535], ["H", 0.5, 0.3333, 0.3535], ["H", 0.6667, 0.6667, 0.3535], ["H", 0.8333, 0.0, 0.3535], ["H", 0.6667, 0.1667, 0.3535], ["H", 0.8333, 0.5, 0.3535], ["H", 0.0, 0.8333, 0.3535], ["H", 0.0, 0.3333, 0.3535], ["Si", 0.9991, 0.494, 0.0002], ["Si", 0.1659, 0.829, 0.0008], ["Si", 0.0029, 0.9988, 0.0], ["Si", 0.1691, 0.3306, 0.0011], ["Si", 0.3336, 0.6634, 0.9981], ["Si", 0.3316, 0.1623, 0.9998], ["Si", 0.499, 0.4991, 1.0], ["Si", 0.6697, 0.8345, 0.998], ["Si", 0.5004, 0.0012, 0.0002], ["Si", 0.6664, 0.3347, 0.0021], ["Si", 0.8326, 0.6649, 0.9994], ["Si", 0.8277, 0.1633, 0.0016], ["C", 0.1664, 0.6623, 0.0136], ["C", 0.3327, 0.997, 0.0145], ["C", 0.1673, 0.1644, 0.0147], ["C", 0.3338, 0.499, 0.0142], ["C", 0.5014, 0.8329, 0.0127], ["C", 0.4978, 0.3317, 0.0142], ["C", 0.6667, 0.6668, 0.0134], ["C", 0.8344, 0.9989, 0.0136], ["C", 0.665, 0.1672, 0.0153], ["C", 0.8348, 0.5, 0.0144], ["C", 0.9988, 0.8306, 0.0142], ["C", 0.9991, 0.3285, 0.0145], ["Si", 0.1669, 0.6659, 0.0566], ["Si", 0.3333, 0.9995, 0.057], ["Si", 0.1667, 0.1662, 0.0571], ["Si", 0.3337, 0.5002, 0.0568], ["Si", 0.5002, 0.8329, 0.0561], ["Si", 0.4992, 0.333, 0.057], ["Si", 0.6666, 0.6671, 0.0565], ["Si", 0.8334, 0.9995, 0.0568], ["Si", 0.6662, 0.1667, 0.0576], ["Si", 0.8339, 0.5005, 0.0571], ["Si", 0.9995, 0.8327, 0.0569], ["Si", 0.9999, 0.3325, 0.0571], ["C", 0.1667, 0.5, 0.0711], ["C", 0.3333, 0.8333, 0.0711], ["C", 0.1667, 1.0, 0.0711], ["C", 0.3333, 0.3333, 0.0711], ["C", 0.5, 0.6667, 0.0711], ["C", 0.5, 0.1667, 0.0711], ["C", 0.6667, 0.5, 0.0711], ["C", 0.8333, 0.8333, 0.0711], ["C", 0.6667, 1.0, 0.0711], ["C", 0.8333, 0.3333, 0.0711], ["C", 0.0, 0.6667, 0.0711], ["C", 0.0, 0.1667, 0.0711], ["Si", 0.1667, 0.5, 0.1139], ["Si", 0.3333, 0.8333, 0.1139], ["Si", 0.1667, 1.0, 0.1139], ["Si", 0.3333, 0.3333, 0.1139], ["Si", 0.5, 0.6667, 0.1139], ["Si", 0.5, 0.1667, 0.1139], ["Si", 0.6667, 0.5, 0.1139], ["Si", 0.8333, 0.8333, 0.1139], ["Si", 0.6667, 1.0, 0.1139], ["Si", 0.8333, 0.3333, 0.1139], ["Si", 0.0, 0.6667, 0.1139], ["Si", 0.0, 0.1667, 0.1139], ["C", 0.1667, 0.6667, 0.1281], ["C", 0.3333, 0.0, 0.1281], ["C", 0.1667, 0.1667, 0.1281], ["C", 0.3333, 0.5, 0.1281], ["C", 0.5, 0.8333, 0.1281], ["C", 0.5, 0.3333, 0.1281], ["C", 0.6667, 0.6667, 0.1281], ["C", 0.8333, 0.0, 0.1281], ["C", 0.6667, 0.1667, 0.1281], ["C", 0.8333, 0.5, 0.1281], ["C", 0.0, 0.8333, 0.1281], ["C", 0.0, 0.3333, 0.1281], ["Si", 0.1667, 0.6667, 0.1708], ["Si", 0.3333, 0.0, 0.1708], ["Si", 0.1667, 0.1667, 0.1708], ["Si", 0.3333, 0.5, 0.1708], ["Si", 0.5, 0.8333, 0.1708], ["Si", 0.5, 0.3333, 0.1708], ["Si", 0.6667, 0.6667, 0.1708], ["Si", 0.8333, 0.0, 0.1708], ["Si", 0.6667, 0.1667, 0.1708], ["Si", 0.8333, 0.5, 0.1708], ["Si", 0.0, 0.8333, 0.1708], ["Si", 0.0, 0.3333, 0.1708], ["C", 1.0, 0.5, 0.1849], ["C", 0.1667, 0.8333, 0.1849], ["C", 0.0, 0.0, 0.1849], ["C", 0.1667, 0.3333, 0.1849], ["C", 0.3333, 0.6667, 0.1849], ["C", 0.3333, 0.1667, 0.1849], ["C", 0.5, 0.5, 0.1849], ["C", 0.6667, 0.8333, 0.1849], ["C", 0.5, 1.0, 0.1849], ["C", 0.6667, 0.3333, 0.1849], ["C", 0.8333, 0.6667, 0.1849], ["C", 0.8333, 0.1667, 0.1849], ["Si", 1.0, 0.5, 0.2278], ["Si", 0.1667, 0.8333, 0.2278], ["Si", 0.0, 0.0, 0.2278], ["Si", 0.1667, 0.3333, 0.2278], ["Si", 0.3333, 0.6667, 0.2278], ["Si", 0.3333, 0.1667, 0.2278], ["Si", 0.5, 0.5, 0.2278], ["Si", 0.6667, 0.8333, 0.2278], ["Si", 0.5, 1.0, 0.2278], ["Si", 0.6667, 0.3333, 0.2278], ["Si", 0.8333, 0.6667, 0.2278], ["Si", 0.8333, 0.1667, 0.2278], ["C", 0.1667, 0.6667, 0.242], ["C", 0.3333, 0.0, 0.242], ["C", 0.1667, 0.1667, 0.242], ["C", 0.3333, 0.5, 0.242], ["C", 0.5, 0.8333, 0.242], ["C", 0.5, 0.3333, 0.242], ["C", 0.6667, 0.6667, 0.242], ["C", 0.8333, 0.0, 0.242], ["C", 0.6667, 0.1667, 0.242], ["C", 0.8333, 0.5, 0.242], ["C", 0.0, 0.8333, 0.242], ["C", 0.0, 0.3333, 0.242], ["H", 0.1667, 0.6667, 0.2662], ["H", 0.3333, 0.0, 0.2662], ["H", 0.1667, 0.1667, 0.2662], ["H", 0.3333, 0.5, 0.2662], ["H", 0.5, 0.8333, 0.2662], ["H", 0.5, 0.3333, 0.2662], ["H", 0.6667, 0.6667, 0.2662], ["H", 0.8333, 0.0, 0.2662], ["H", 0.6667, 0.1667, 0.2662], ["H", 0.8333, 0.5, 0.2662], ["H", 0.0, 0.8333, 0.2662], ["H", 0.0, 0.3333, 0.2662], ["O", 0.3711, 0.0112, 0.7057], ["Hf", 0.4498, 0.8193, 0.8023], ["O", 0.6866, 0.193, 0.7395], ["O", 0.6647, 0.3422, 0.9644], ["O", 0.1184, 0.5259, 0.8529], ["O", 0.6935, 0.851, 0.6573], ["Hf", 0.9652, 0.3252, 0.8714], ["O", 0.8501, 0.4218, 0.8527], ["O", 0.5621, 0.5312, 0.8972], ["O", 0.1118, 0.4386, 0.9078], ["Ca", 0.0813, 0.0665, 0.8691], ["O", 0.0012, 0.5025, 0.659], ["O", 0.4829, 0.4913, 0.6563], ["Hf", 0.1538, 0.916, 0.8084], ["O", 0.5791, 0.3012, 0.9082], ["O", 0.1694, 0.329, 0.9637], ["O", 0.4189, 0.9293, 0.8481], ["O", 0.2715, 0.086, 0.8386], ["O", 0.4026, 0.6765, 0.8921], ["Hf", 0.8227, 0.0159, 0.8125], ["Hf", 0.3128, 0.3546, 0.6887], ["O", 0.975, 0.4786, 0.7395], ["Hf", 0.2741, 0.7429, 0.8683], ["Hf", 0.7531, 0.4061, 0.7539], ["Ca", 0.5593, 0.6382, 0.7438], ["O", 0.1652, 0.3396, 0.6572], ["O", 0.8263, 0.1467, 0.845], ["Hf", 0.849, 0.9222, 0.9264], ["O", 0.9987, 0.8828, 0.9103], ["O", 0.1603, 0.8262, 0.9638], ["O", 0.8825, 0.0633, 0.7154], ["O", 0.2782, 0.1161, 0.8992], ["O", 0.02, 0.0056, 0.6567], ["Hf", 0.6584, 0.4965, 0.9352], ["O", 0.9067, 0.1465, 0.7774], ["O", 0.6921, 0.5589, 0.7711], ["O", 0.7614, 0.4588, 0.7099], ["O", 0.3369, 0.6565, 0.9615], ["Ca", 0.4836, 0.8373, 0.9307], ["O", 0.821, 0.5555, 0.9051], ["O", 0.8333, 0.2833, 0.9097], ["O", 0.2065, 0.4163, 0.722], ["O", 0.3181, 0.1457, 0.9633], ["Hf", 0.2459, 0.452, 0.8251], ["Ca", 0.4193, 0.063, 0.7545], ["O", 0.8406, 0.4178, 0.794], ["Hf", 0.3978, 0.8397, 0.6897], ["O", 0.5432, 0.268, 0.7833], ["Ca", 0.0315, 0.6439, 0.9285], ["Hf", 0.391, 0.2661, 0.8097], ["O", 0.7505, 0.8551, 0.7715], ["O", 0.0115, 0.9954, 0.9628], ["O", 0.7188, 0.7105, 0.7077], ["Hf", 0.6597, 0.5285, 0.6834], ["Hf", 0.7336, 0.0286, 0.7467], ["O", 0.5034, 0.4975, 0.9626], ["Hf", 0.8525, 0.8958, 0.688], ["Ca", 0.3388, 0.4908, 0.9265], ["O", 0.2681, 0.3434, 0.7906], ["Hf", 0.1849, 0.5587, 0.748], ["O", 0.4909, 0.4404, 0.7136], ["Ca", 0.6368, 0.1881, 0.686], ["Ca", 0.0038, 0.6511, 0.6953], ["O", 0.3507, 0.6841, 0.6585], ["Hf", 0.1857, 0.9854, 0.9346], ["Hf", 0.9968, 0.2996, 0.9395], ["O", 0.3283, 0.1894, 0.6573], ["O", 0.9927, 0.4727, 0.9634], ["O", 0.12, 0.7644, 0.8429], ["O", 0.6259, 0.0085, 0.7912], ["O", 0.2317, 0.7129, 0.7181], ["O", 0.501, 0.9955, 0.6566], ["O", 0.138, 0.5279, 0.7951], ["O", 0.544, 0.2658, 0.8476], ["O", 0.6867, 0.848, 0.9606], ["Hf", 0.4231, 0.0944, 0.8749], ["O", 0.7011, 0.8314, 0.8942], ["O", 0.4296, 0.4497, 0.8384], ["Hf", 0.562, 0.6768, 0.8644], ["O", 0.9615, 0.1265, 0.9111], ["O", 0.2197, 0.1726, 0.7116], ["O", 0.8222, 0.652, 0.9621], ["O", 0.1823, 0.8388, 0.6585], ["Hf", 0.9997, 0.5655, 0.8191], ["Hf", 0.7834, 0.7191, 0.8], ["O", 0.8198, 0.1775, 0.6585], ["O", 0.2423, 0.089, 0.7803], ["O", 0.964, 0.9433, 0.8205], ["O", 0.5589, 0.8924, 0.7201], ["O", 0.54, 0.0397, 0.9025], ["O", 0.2443, 0.837, 0.905], ["O", 0.3837, 0.6707, 0.8362], ["O", 0.7292, 0.6208, 0.8425], ["O", 0.1176, 0.284, 0.8521], ["O", 0.8382, 0.6783, 0.6576], ["Ca", 0.9913, 0.328, 0.6892], ["O", 0.6556, 0.8103, 0.8261], ["Hf", 0.1994, 0.0089, 0.6853], ["Hf", 0.6896, 0.4566, 0.87], ["Hf", 0.6493, 0.1864, 0.9331], ["O", 0.0195, 0.8728, 0.707], ["O", 0.3038, 0.8731, 0.7892], ["O", 0.5134, 0.0199, 0.9633], ["O", 0.9746, 0.7222, 0.7942], ["Ca", 0.6866, 0.2202, 0.8174], ["Ca", 0.1153, 0.1828, 0.7543], ["O", 0.6547, 0.3596, 0.6558], ["O", 0.3968, 0.6753, 0.7699], ["O", 0.8106, 0.1639, 0.9641]]}, "structure_after_r2scan": {"lattice_angstrom": [[9.228, 5.328, 0.0], [-9.228, 5.328, 0.0], [0.0, 0.0, 44.219]], "sites_fractional": [["Si", 0.0006, 0.5009, 0.6216], ["Si", 0.1695, 0.8325, 0.6204], ["Si", 0.0028, 0.0015, 0.6192], ["Si", 0.1639, 0.334, 0.6192], ["Si", 0.3353, 0.668, 0.6205], ["Si", 0.3337, 0.1717, 0.6191], ["Si", 0.4965, 0.4998, 0.6185], ["Si", 0.6701, 0.8361, 0.6204], ["Si", 0.5005, 0.9987, 0.6191], ["Si", 0.6643, 0.3361, 0.6182], ["Si", 0.8349, 0.6682, 0.6196], ["Si", 0.8312, 0.1691, 0.6217], ["C", 0.1678, 0.6669, 0.6063], ["C", 0.3336, 0.0021, 0.6063], ["C", 0.1665, 0.1685, 0.6052], ["C", 0.3315, 0.5009, 0.6056], ["C", 0.502, 0.8332, 0.6056], ["C", 0.4982, 0.335, 0.6043], ["C", 0.6667, 0.667, 0.606], ["C", 0.8357, 0.0034, 0.6063], ["C", 0.6654, 0.1679, 0.6058], ["C", 0.8348, 0.5019, 0.6059], ["C", 0.0023, 0.8337, 0.606], ["C", 0.998, 0.3341, 0.6062], ["Si", 0.1667, 0.6664, 0.5634], ["Si", 0.3332, 0.0003, 0.5631], ["Si", 0.1663, 0.1669, 0.5627], ["Si", 0.3328, 0.5003, 0.5628], ["Si", 0.5004, 0.833, 0.563], ["Si", 0.4993, 0.3333, 0.5623], ["Si", 0.6666, 0.6666, 0.5631], ["Si", 0.8338, 0.0011, 0.5634], ["Si", 0.6667, 0.1667, 0.5631], ["Si", 0.8341, 0.5005, 0.5631], ["Si", 0.0004, 0.8329, 0.563], ["Si", 0.9992, 0.3333, 0.5634], ["C", 0.1667, 0.5, 0.5487], ["C", 0.3333, 0.8333, 0.5487], ["C", 0.1667, 1.0, 0.5487], ["C", 0.3333, 0.3333, 0.5487], ["C", 0.5, 0.6667, 0.5487], ["C", 0.5, 0.1667, 0.5487], ["C", 0.6667, 0.5, 0.5487], ["C", 0.8333, 0.8333, 0.5487], ["C", 0.6667, 1.0, 0.5487], ["C", 0.8333, 0.3333, 0.5487], ["C", 0.0, 0.6667, 0.5487], ["C", 0.0, 0.1667, 0.5487], ["Si", 0.1667, 0.5, 0.5059], ["Si", 0.3333, 0.8333, 0.5059], ["Si", 0.1667, 1.0, 0.5059], ["Si", 0.3333, 0.3333, 0.5059], ["Si", 0.5, 0.6667, 0.5059], ["Si", 0.5, 0.1667, 0.5059], ["Si", 0.6667, 0.5, 0.5059], ["Si", 0.8333, 0.8333, 0.5059], ["Si", 0.6667, 1.0, 0.5059], ["Si", 0.8333, 0.3333, 0.5059], ["Si", 0.0, 0.6667, 0.5059], ["Si", 0.0, 0.1667, 0.5059], ["C", 0.1667, 0.6667, 0.4916], ["C", 0.3333, 0.0, 0.4916], ["C", 0.1667, 0.1667, 0.4916], ["C", 0.3333, 0.5, 0.4916], ["C", 0.5, 0.8333, 0.4916], ["C", 0.5, 0.3333, 0.4916], ["C", 0.6667, 0.6667, 0.4916], ["C", 0.8333, 0.0, 0.4916], ["C", 0.6667, 0.1667, 0.4916], ["C", 0.8333, 0.5, 0.4916], ["C", 0.0, 0.8333, 0.4916], ["C", 0.0, 0.3333, 0.4916], ["Si", 0.1667, 0.6667, 0.4489], ["Si", 0.3333, 0.0, 0.4489], ["Si", 0.1667, 0.1667, 0.4489], ["Si", 0.3333, 0.5, 0.4489], ["Si", 0.5, 0.8333, 0.4489], ["Si", 0.5, 0.3333, 0.4489], ["Si", 0.6667, 0.6667, 0.4489], ["Si", 0.8333, 0.0, 0.4489], ["Si", 0.6667, 0.1667, 0.4489], ["Si", 0.8333, 0.5, 0.4489], ["Si", 0.0, 0.8333, 0.4489], ["Si", 0.0, 0.3333, 0.4489], ["C", 1.0, 0.5, 0.4348], ["C", 0.1667, 0.8333, 0.4348], ["C", 0.0, 0.0, 0.4348], ["C", 0.1667, 0.3333, 0.4348], ["C", 0.3333, 0.6667, 0.4348], ["C", 0.3333, 0.1667, 0.4348], ["C", 0.5, 0.5, 0.4348], ["C", 0.6667, 0.8333, 0.4348], ["C", 0.5, 1.0, 0.4348], ["C", 0.6667, 0.3333, 0.4348], ["C", 0.8333, 0.6667, 0.4348], ["C", 0.8333, 0.1667, 0.4348], ["Si", 1.0, 0.5, 0.392], ["Si", 0.1667, 0.8333, 0.392], ["Si", 0.0, 0.0, 0.392], ["Si", 0.1667, 0.3333, 0.392], ["Si", 0.3333, 0.6667, 0.392], ["Si", 0.3333, 0.1667, 0.392], ["Si", 0.5, 0.5, 0.392], ["Si", 0.6667, 0.8333, 0.392], ["Si", 0.5, 1.0, 0.392], ["Si", 0.6667, 0.3333, 0.392], ["Si", 0.8333, 0.6667, 0.392], ["Si", 0.8333, 0.1667, 0.392], ["C", 0.1667, 0.6667, 0.3777], ["C", 0.3333, 0.0, 0.3777], ["C", 0.1667, 0.1667, 0.3777], ["C", 0.3333, 0.5, 0.3777], ["C", 0.5, 0.8333, 0.3777], ["C", 0.5, 0.3333, 0.3777], ["C", 0.6667, 0.6667, 0.3777], ["C", 0.8333, 0.0, 0.3777], ["C", 0.6667, 0.1667, 0.3777], ["C", 0.8333, 0.5, 0.3777], ["C", 0.0, 0.8333, 0.3777], ["C", 0.0, 0.3333, 0.3777], ["H", 0.1667, 0.6667, 0.3535], ["H", 0.3333, 0.0, 0.3535], ["H", 0.1667, 0.1667, 0.3535], ["H", 0.3333, 0.5, 0.3535], ["H", 0.5, 0.8333, 0.3535], ["H", 0.5, 0.3333, 0.3535], ["H", 0.6667, 0.6667, 0.3535], ["H", 0.8333, 0.0, 0.3535], ["H", 0.6667, 0.1667, 0.3535], ["H", 0.8333, 0.5, 0.3535], ["H", 0.0, 0.8333, 0.3535], ["H", 0.0, 0.3333, 0.3535], ["Si", 0.9988, 0.498, 1.0], ["Si", 0.1684, 0.833, 0.0001], ["Si", 0.0011, 0.0013, 0.0007], ["Si", 0.1664, 0.3305, 0.0003], ["Si", 0.3324, 0.6608, 0.9989], ["Si", 0.3341, 0.1678, 0.001], ["Si", 0.5013, 0.4994, 0.0002], ["Si", 0.6688, 0.8346, 0.9978], ["Si", 0.5001, 0.0006, 0.0006], ["Si", 0.6674, 0.3334, 0.002], ["Si", 0.832, 0.6641, 0.9988], ["Si", 0.8301, 0.1654, 0.0007], ["C", 0.1667, 0.6653, 0.0133], ["C", 0.3334, 0.9996, 0.0144], ["C", 0.1667, 0.1661, 0.0148], ["C", 0.3333, 0.4966, 0.0141], ["C", 0.5004, 0.8318, 0.0127], ["C", 0.5007, 0.3334, 0.0147], ["C", 0.6677, 0.6681, 0.0132], ["C", 0.8333, 0.9999, 0.0136], ["C", 0.6661, 0.1662, 0.0151], ["C", 0.8345, 0.5006, 0.0144], ["C", 0.9995, 0.8319, 0.0132], ["C", 0.9994, 0.3318, 0.014], ["Si", 0.1667, 0.6664, 0.0565], ["Si", 0.3332, 0.9997, 0.057], ["Si", 0.1666, 0.1667, 0.0572], ["Si", 0.3334, 0.4993, 0.0568], ["Si", 0.5002, 0.8327, 0.0562], ["Si", 0.4998, 0.3333, 0.0572], ["Si", 0.6669, 0.6673, 0.0564], ["Si", 0.833, 0.9997, 0.0567], ["Si", 0.6665, 0.1665, 0.0574], ["Si", 0.8338, 0.5005, 0.057], ["Si", 0.9995, 0.8326, 0.0566], ["Si", 0.9999, 0.333, 0.0569], ["C", 0.1667, 0.5, 0.0711], ["C", 0.3333, 0.8333, 0.0711], ["C", 0.1667, 1.0, 0.0711], ["C", 0.3333, 0.3333, 0.0711], ["C", 0.5, 0.6667, 0.0711], ["C", 0.5, 0.1667, 0.0711], ["C", 0.6667, 0.5, 0.0711], ["C", 0.8333, 0.8333, 0.0711], ["C", 0.6667, 1.0, 0.0711], ["C", 0.8333, 0.3333, 0.0711], ["C", 0.0, 0.6667, 0.0711], ["C", 0.0, 0.1667, 0.0711], ["Si", 0.1667, 0.5, 0.1139], ["Si", 0.3333, 0.8333, 0.1139], ["Si", 0.1667, 1.0, 0.1139], ["Si", 0.3333, 0.3333, 0.1139], ["Si", 0.5, 0.6667, 0.1139], ["Si", 0.5, 0.1667, 0.1139], ["Si", 0.6667, 0.5, 0.1139], ["Si", 0.8333, 0.8333, 0.1139], ["Si", 0.6667, 1.0, 0.1139], ["Si", 0.8333, 0.3333, 0.1139], ["Si", 0.0, 0.6667, 0.1139], ["Si", 0.0, 0.1667, 0.1139], ["C", 0.1667, 0.6667, 0.1281], ["C", 0.3333, 0.0, 0.1281], ["C", 0.1667, 0.1667, 0.1281], ["C", 0.3333, 0.5, 0.1281], ["C", 0.5, 0.8333, 0.1281], ["C", 0.5, 0.3333, 0.1281], ["C", 0.6667, 0.6667, 0.1281], ["C", 0.8333, 0.0, 0.1281], ["C", 0.6667, 0.1667, 0.1281], ["C", 0.8333, 0.5, 0.1281], ["C", 0.0, 0.8333, 0.1281], ["C", 0.0, 0.3333, 0.1281], ["Si", 0.1667, 0.6667, 0.1708], ["Si", 0.3333, 0.0, 0.1708], ["Si", 0.1667, 0.1667, 0.1708], ["Si", 0.3333, 0.5, 0.1708], ["Si", 0.5, 0.8333, 0.1708], ["Si", 0.5, 0.3333, 0.1708], ["Si", 0.6667, 0.6667, 0.1708], ["Si", 0.8333, 0.0, 0.1708], ["Si", 0.6667, 0.1667, 0.1708], ["Si", 0.8333, 0.5, 0.1708], ["Si", 0.0, 0.8333, 0.1708], ["Si", 0.0, 0.3333, 0.1708], ["C", 1.0, 0.5, 0.1849], ["C", 0.1667, 0.8333, 0.1849], ["C", 0.0, 0.0, 0.1849], ["C", 0.1667, 0.3333, 0.1849], ["C", 0.3333, 0.6667, 0.1849], ["C", 0.3333, 0.1667, 0.1849], ["C", 0.5, 0.5, 0.1849], ["C", 0.6667, 0.8333, 0.1849], ["C", 0.5, 1.0, 0.1849], ["C", 0.6667, 0.3333, 0.1849], ["C", 0.8333, 0.6667, 0.1849], ["C", 0.8333, 0.1667, 0.1849], ["Si", 1.0, 0.5, 0.2278], ["Si", 0.1667, 0.8333, 0.2278], ["Si", 0.0, 0.0, 0.2278], ["Si", 0.1667, 0.3333, 0.2278], ["Si", 0.3333, 0.6667, 0.2278], ["Si", 0.3333, 0.1667, 0.2278], ["Si", 0.5, 0.5, 0.2278], ["Si", 0.6667, 0.8333, 0.2278], ["Si", 0.5, 1.0, 0.2278], ["Si", 0.6667, 0.3333, 0.2278], ["Si", 0.8333, 0.6667, 0.2278], ["Si", 0.8333, 0.1667, 0.2278], ["C", 0.1667, 0.6667, 0.242], ["C", 0.3333, 0.0, 0.242], ["C", 0.1667, 0.1667, 0.242], ["C", 0.3333, 0.5, 0.242], ["C", 0.5, 0.8333, 0.242], ["C", 0.5, 0.3333, 0.242], ["C", 0.6667, 0.6667, 0.242], ["C", 0.8333, 0.0, 0.242], ["C", 0.6667, 0.1667, 0.242], ["C", 0.8333, 0.5, 0.242], ["C", 0.0, 0.8333, 0.242], ["C", 0.0, 0.3333, 0.242], ["H", 0.1667, 0.6667, 0.2662], ["H", 0.3333, 0.0, 0.2662], ["H", 0.1667, 0.1667, 0.2662], ["H", 0.3333, 0.5, 0.2662], ["H", 0.5, 0.8333, 0.2662], ["H", 0.5, 0.3333, 0.2662], ["H", 0.6667, 0.6667, 0.2662], ["H", 0.8333, 0.0, 0.2662], ["H", 0.6667, 0.1667, 0.2662], ["H", 0.8333, 0.5, 0.2662], ["H", 0.0, 0.8333, 0.2662], ["H", 0.0, 0.3333, 0.2662], ["O", 0.3689, 0.0077, 0.7048], ["Hf", 0.4371, 0.7569, 0.8069], ["O", 0.6913, 0.1698, 0.7377], ["O", 0.6692, 0.3351, 0.9647], ["O", 0.0812, 0.4263, 0.8508], ["O", 0.6881, 0.8421, 0.6571], ["Hf", 0.9204, 0.2336, 0.8692], ["O", 0.8155, 0.3565, 0.8512], ["O", 0.5427, 0.4973, 0.8983], ["O", 0.1293, 0.4726, 0.9072], ["Ca", 0.0626, 0.9964, 0.8679], ["O", 0.0025, 0.5026, 0.6583], ["O", 0.4864, 0.4888, 0.6561], ["Hf", 0.13, 0.8281, 0.8081], ["O", 0.5737, 0.2864, 0.9121], ["O", 0.157, 0.3239, 0.9627], ["O", 0.3971, 0.846, 0.8462], ["O", 0.2387, 0.9955, 0.8382], ["O", 0.4162, 0.6613, 0.8948], ["Hf", 0.8102, 0.9587, 0.8116], ["Hf", 0.3115, 0.3531, 0.6883], ["O", 0.9813, 0.4698, 0.7395], ["Hf", 0.2365, 0.6347, 0.8706], ["Hf", 0.7662, 0.3807, 0.7519], ["Ca", 0.5535, 0.5919, 0.7449], ["O", 0.1644, 0.3344, 0.6564], ["O", 0.7769, 0.0747, 0.8442], ["Hf", 0.8447, 0.9243, 0.9271], ["O", 0.9915, 0.871, 0.9144], ["O", 0.173, 0.8412, 0.9622], ["O", 0.8639, 0.0229, 0.7162], ["O", 0.2672, 0.0663, 0.8987], ["O", 0.0149, 0.9945, 0.6566], ["Hf", 0.6592, 0.4844, 0.9348], ["O", 0.8885, 0.0908, 0.7774], ["O", 0.6804, 0.5038, 0.7711], ["O", 0.7663, 0.4355, 0.7079], ["O", 0.3294, 0.6432, 0.9627], ["Ca", 0.4371, 0.8201, 0.9312], ["O", 0.8082, 0.5322, 0.9025], ["O", 0.829, 0.2711, 0.9086], ["O", 0.2305, 0.4448, 0.7179], ["O", 0.3255, 0.1652, 0.9641], ["Hf", 0.2132, 0.3661, 0.8222], ["Ca", 0.394, 0.9829, 0.7543], ["O", 0.8219, 0.3395, 0.7918], ["Hf", 0.3874, 0.8291, 0.6882], ["O", 0.5015, 0.1879, 0.7841], ["Ca", 0.0193, 0.6621, 0.9257], ["Hf", 0.344, 0.1765, 0.8083], ["O", 0.742, 0.799, 0.7744], ["O", 0.0082, 0.0069, 0.9631], ["O", 0.7136, 0.6867, 0.7081], ["Hf", 0.6581, 0.5068, 0.6829], ["Hf", 0.7162, 0.999, 0.7464], ["O", 0.5094, 0.4959, 0.9631], ["Hf", 0.843, 0.8692, 0.6867], ["Ca", 0.3444, 0.4809, 0.9295], ["O", 0.2233, 0.2505, 0.7874], ["Hf", 0.1965, 0.5586, 0.7493], ["O", 0.491, 0.4083, 0.7118], ["Ca", 0.6336, 0.176, 0.6858], ["Ca", 0.0053, 0.6463, 0.6959], ["O", 0.3444, 0.676, 0.6576], ["Hf", 0.1808, 0.0058, 0.9387], ["Hf", 0.0004, 0.3302, 0.9376], ["O", 0.3264, 0.1825, 0.6566], ["O", 0.9929, 0.4861, 0.9625], ["O", 0.1031, 0.6781, 0.8427], ["O", 0.5985, 0.9473, 0.789], ["O", 0.2306, 0.7172, 0.72], ["O", 0.4985, 0.9874, 0.6561], ["O", 0.1232, 0.4657, 0.7935], ["O", 0.5152, 0.1873, 0.8519], ["O", 0.6843, 0.8479, 0.9602], ["Hf", 0.3827, 0.994, 0.8736], ["O", 0.7211, 0.8156, 0.8925], ["O", 0.3769, 0.3406, 0.8359], ["Hf", 0.5671, 0.6537, 0.8683], ["O", 0.9577, 0.1248, 0.9074], ["O", 0.1992, 0.168, 0.7096], ["O", 0.8244, 0.6496, 0.9614], ["O", 0.1813, 0.8356, 0.6583], ["Hf", 0.9748, 0.4843, 0.8183], ["Hf", 0.7614, 0.6576, 0.8022], ["O", 0.8222, 0.1761, 0.6584], ["O", 0.2023, 0.9916, 0.7786], ["O", 0.9365, 0.8681, 0.8215], ["O", 0.5397, 0.8726, 0.7201], ["O", 0.5421, 0.0202, 0.9025], ["O", 0.2437, 0.7915, 0.8989], ["O", 0.3577, 0.5843, 0.8389], ["O", 0.681, 0.5539, 0.8433], ["O", 0.0639, 0.1869, 0.8462], ["O", 0.834, 0.6726, 0.6575], ["Ca", 0.9955, 0.3314, 0.6885], ["O", 0.6314, 0.7622, 0.8269], ["Hf", 0.1983, 0.008, 0.6851], ["Hf", 0.6591, 0.3902, 0.8705], ["Hf", 0.6452, 0.1706, 0.9335], ["O", 0.0217, 0.868, 0.7083], ["O", 0.2712, 0.7797, 0.7873], ["O", 0.5078, 0.013, 0.9636], ["O", 0.944, 0.6426, 0.7958], ["Ca", 0.6495, 0.1571, 0.8162], ["Ca", 0.0708, 0.0755, 0.7517], ["O", 0.6516, 0.3462, 0.6548], ["O", 0.3933, 0.6212, 0.7721], ["O", 0.8207, 0.1698, 0.963]]}, "definitions": "The barrier for holes is the channel's valence edge less the insulator's, and that for electrons is the insulator's conduction edge less the channel's. By our own rule, the glass's valence edge passes over one filled level for every 20 anions, which in oxides usually puts it 0.2 to 0.7 eV under the highest, and with nitrogen can put it further. Its conduction edge passes over up to as many empty levels that are spread over fewer than ten atoms.", "run_times": ["r²SCAN and HSE06 on the channel's crystal (8 atoms): 8 s on 16 vCPUs (Intel Xeon).", "melt, quench and vibrations of the glass with PET-MAD, 6 runs (100 atoms): 1,491 to 6,026 s each on 4 vCPUs (AMD EPYC).", "r²SCAN relaxation of the glass in the DFT code, 6 runs (100 atoms): 121 to 696 s each on 16 vCPUs (AMD EPYC).", "levels of the glass in the DFT code, once with HSE06 and twice with dielectric-dependent PBE0, 6 runs (100 atoms): 595 to 1,280 s each on 16 vCPUs (AMD EPYC, Intel Xeon).", "melt and quench of the insulator on the channel with PET-MAD, 10 runs (277 atoms): 657 to 1,411 s each on 16 vCPUs (AMD EPYC, Intel Xeon).", "r²SCAN relaxation of the stack in the DFT code, 10 runs (373 atoms): 231 to 548 s each on 16 vCPUs (AMD EPYC, Intel Xeon)."]}